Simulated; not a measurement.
{"formula": "La2AuGe", "space_group": "P2_1/m", "property": "magnetic moments under pressure", "method": {"name": "r²SCAN, from cells of slightly less and more volume with the shape and atoms relaxed, at 0 K", "program": "dft", "known_error": "In our tests of r²SCAN on three strongly magnetic metals, the net moment's fall with pressure was within 12% of the measured one in two of them, but three times too small in YFe₂, and in 29 crystals whose d ln m/d ln V was 1 or more, another meta-GGA found no magnetic order in half, and typically differed by a factor of two in the rest."}, "notes": ["The values leave out spin–orbit coupling."], "caution": "The crystal's structure or ground state is in some doubt; see the notes after the results.", "values": {"log_moment_slope_with_log_volume": -0.41, "hydrostatic_bulk_modulus_GPa": 64.2}, "structure": {"cell": {"a": 6.199, "b": 4.525, "c": 8.608, "beta": 112.33}, "sites": [["La", "2e", 0.207, 0.25, 0.4262], ["La", "2e", 0.7033, 0.25, 0.9321], ["Au", "2e", 0.1283, 0.25, 0.7934], ["Ge", "2e", 0.6274, 0.25, 0.2929]], "relaxed_in": "r²SCAN", "starting_structure": "a calculated one from the Alexandria database"}, "ground_state": {"method": "r²SCAN", "program": "dft", "energy_above_hull_meV_per_atom": 49, "magnetic_order": "ferromagnetic", "kind_of_order_is_decided_in_this_method": false}, "notes_on_the_results": {"notes": ["With 2% less and more volume (steps of 0.02 in ln V), and the shape and atoms relaxed, in the same magnetic order, the pressure changes by +1.34 and −1.23 GPa, which is a bulk modulus of 64.2 GPa. Each 1% of volume changes a by 0.32%, b by 0.37% and c by 0.38%, and the angles too.", "The integral of the spin density's size, which is 0.16 μB per atom, changes by +0.63% when squeezed and by −1.02% when stretched, so d ln m/d ln V is −0.41. The net moment changes by +0.005 and −0.007 μB per formula unit.", "The remaining notes are on the crystal's structure and ground state.", "Learned potentials relaxed some other structures of this formula and put them higher, and DFT didn't calculate them, so one may still be lower.", "The magnetic order is undecided, since the lowest states are too close to rank with confidence. DFT often gives a metal weak moments that the real one lacks, so this one's may not be real."]}, "run_times": {"this_property": ["r²SCAN relaxation in a fixed cell, 9 runs (8 atoms, 384 k-points, spin-polarised): from 37 s (1 step) to 2.0 min (4 steps) on 16 vCPUs, summing to 11 min."]}}